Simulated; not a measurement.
{"formula": "BaSb2Xe5F22", "space_group": "Fmmm", "property": "Seebeck coefficient against doping and temperature", "of": {"carriers": "holes"}, "method": {"name": "Boltzmann equation at a constant relaxation time, on HSE06's bands with spin–orbit coupling, as our own script fitted them to its levels and r²SCAN's", "program": "The DFT code and BoltzTraP2 26.3.1", "known_error": "In our only tests with gaps over 1 eV in r²SCAN, on three oxides and TiCoSb, whose gaps reach 2.2 eV, it fell short of all 14 measured coefficients, typically by a third."}, "notes": ["BoltzTraP2 interpolated the bands from 48 k-points that symmetry leaves distinct, and misses further points near the edges by about 1 meV.", "Each mass is that of one parabolic band with as many holes and the same conductivity or Seebeck coefficient.", "While one sign of carrier conducts, the coefficient depends on how the relaxation time changes with energy, and not on its length. The second set of values has scattering in proportion to the density of states, which in doped crystals missed measurements by more, nearly always falling short, and sometimes had the wrong sign.", "The highest power factor is sought among the dopings of 10¹⁷ to 10²¹ per cm³ that give the coefficient the carriers' own sign, and leave the Fermi level within 0.5 eV of the gap.", "Doping only moves the Fermi level in the static crystal's bands, which is crude at 10²¹ per cm³. Phonon drag and polarons are left out, and whether the crystal can be so doped or so heated isn't calculated.", "The remaining notes are on the crystal's structure and ground state.", "The gap of a halide in r²SCAN is typically 25 to 35% too narrow, by our tests."], "caution": "Some of these results are doubtful; see the notes after them.", "structure": {"cell": {"a": 12.271, "b": 13.779, "c": 13.706}, "sites": [["Ba", "4a", 0, 0, 0], ["Sb", "8d", 0.25, 0, 0.25], ["Xe", "4b", 0, 0, 0.5], ["Xe", "8c", 0, 0.25, 0.25], ["Xe", "8e", 0.25, 0.25, 0], ["F", "8h", 0, 0.3544, 0], ["F", "16m", 0, 0.1787, 0.1215], ["F", "16n", 0.1227, 0, 0.1704], ["F", "16o", 0.1838, 0.1162, 0], ["F", "32p", 0.1857, 0.0971, 0.3284]], "relaxed_in": "r²SCAN", "starting_structure": "a measured one from the Crystallography Open Database"}, "values": {"net_doping_per_cm3": [1e+18, 1e+19, 1e+20, 1e+21], "seebeck_coefficient_microvolt_per_K": {"300 K": [684, 486, 286, 72], "600 K": [702, 504, 304, 85], "900 K": [717, 518, 318, 106]}, "seebeck_coefficient_with_scattering_by_density_of_states_microvolt_per_K": {"300 K": [664, 466, 268, 68], "600 K": [698, 500, 300, 86], "900 K": [714, 515, 316, 103]}, "seebeck_coefficient_by_axis_microvolt_per_K": {"a": {"300 K": [679, 480, 280, 65], "600 K": [698, 499, 299, 80], "900 K": [713, 514, 314, 101]}, "b": {"300 K": [691, 492, 293, 79], "600 K": [706, 507, 307, 88], "900 K": [718, 519, 319, 105]}, "c": {"300 K": [643, 444, 246, 52], "600 K": [718, 520, 322, 142], "900 K": [804, 606, 410, 237]}}, "conductivity_over_relaxation_time_1e18_per_ohm_m_s": {"300 K": [0.003, 0.03, 0.29, 2.1], "600 K": [0.0017, 0.017, 0.17, 1.2], "900 K": [0.0011, 0.011, 0.11, 0.81]}, "conductivity_over_relaxation_time_by_axis_1e18_per_ohm_m_s": {"a": {"300 K": [0.0044, 0.044, 0.42, 3.0], "600 K": [0.0024, 0.024, 0.23, 1.7], "900 K": [0.0015, 0.015, 0.15, 1.1]}, "b": {"300 K": [0.0045, 0.045, 0.44, 3.4], "600 K": [0.0027, 0.027, 0.26, 2.0], "900 K": [0.0017, 0.017, 0.17, 1.3]}, "c": {"300 K": [0.00012, 0.0012, 0.011, 0.059], "600 K": [5.9e-05, 0.00059, 0.0057, 0.041], "900 K": [4.9e-05, 0.00048, 0.0048, 0.043]}}, "fermi_level_below_the_valence_band_top_eV": {"300 K": [-0.16, -0.1, -0.04, 0.03], "600 K": [-0.37, -0.25, -0.13, 0.01], "900 K": [-0.58, -0.4, -0.22, -0.02]}, "conductivity_mass_in_electron_masses": {"300 K": [9.4, 9.4, 9.7, 13], "600 K": [17, 17, 17, 23], "900 K": [26, 26, 26, 35]}, "seebeck_mass_in_electron_masses": {"300 K": [4.4, 4.4, 4.2, 2.5], "600 K": [2.5, 2.5, 2.4, 1.5], "900 K": [1.9, 1.9, 1.8, 1.3]}, "highest_power_factor_over_relaxation_time_1e10_W_per_m_K2_s": {"300 K": 2.9, "600 K": 2.0, "900 K": 1.5}, "doping_at_that_power_factor_per_cm3": {"300 K": 3e+20, "600 K": 3e+20, "900 K": 4e+20}, "seebeck_coefficient_at_that_power_factor_microvolt_per_K": {"300 K": 194, "600 K": 204, "900 K": 205}, "gap_of_these_bands_eV": 4.59}, "ground_state": {"method": "r²SCAN", "program": "dft", "energy_above_hull_meV_per_atom": 0, "magnetic_order": "none"}, "notes_on_the_results": {"notes": ["The holes are so heavy that they may hop rather than move in bands, which the calculation assumes.", "The bands are r²SCAN's, corrected by a fit to HSE06's own levels at 35 k-points. Near the edges the fit misses a point that is left out of it by about 3 meV, on average.", "The bands have a gap of 4.59 eV, against a gap of 3.32 eV in r²SCAN with spin–orbit coupling.", "Within 0.3 eV of their top, the valence bands have maxima at Γ (one valley) and at the zone-boundary point k = (0, 1, 0) (one valley, 0.25 eV lower). Here k is in the reciprocal axes of the conventional cell. Valleys with a barrier of under 15 meV between them count as one.", "The values without an axis are for grains of all orientations side by side. It can conduct under 5% as well along c as it does at best, so the coefficient there is of little use."]}, "run_times": {"this_property": ["r²SCAN+SOC single point with band energies, 4 runs (30 atoms, 16 k-points): from 16 s (bands at 5 k-points) to 1.9 min (bands at 35 k-points) on 16 vCPUs (Intel Xeon), summing to 4.2 min.", "Gaussian-process model of a hybrid's correction to the bands, 3 runs: 1 s each on 4 vCPUs (AMD EPYC), summing to 3 s.", "HSE06+SOC single point with band energies, 5 runs (30 atoms, 2×2×2 k-mesh, bands at 6 k-points, light settings): 1.9 to 3.1 min each on 32 vCPUs (Intel Xeon), summing to 12 min.", "BoltzTraP2, band interpolation and Boltzmann transport (30 atoms, 15 bands, 48 irreducible k-points): 4 s on 4 vCPUs (AMD EPYC).", "BoltzTraP2, band interpolation and search for valleys (30 atoms, 15 bands, 48 irreducible k-points): 2 s on 4 vCPUs (AMD EPYC).", "Together these used 7.4 vCPU-hours."]}}